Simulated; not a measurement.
{"material": "ZrNi₂Ga on β-Ga₂O₃(001)", "family": "contacts to zinc oxide and gallium oxide", "design": {"semiconductor": "beta-Ga2O3", "face": "(001)", "contact": "ZrNi2Ga"}, "name": "ZrNi₂Ga on β-Ga₂O₃(001)", "semiconductor": "beta-Ga2O3", "semiconductor_face": "(001)", "contact": "ZrNi2Ga", "contact_structure": "relaxed from COD 1522464", "contact_space_group": "Fm-3m", "spin": "none, so any magnetic order is left out", "terminating_element": null, "segregated_element": null, "method": "Periodic cells of alternating semiconductor and contact, each with two interfaces and its own orientation of the contact, which takes the strain. The learned potential PET-MAD chose each cell's endings and arrangement. The DFT code then relaxed all but the semiconductor's middle in r²SCAN (PAW, 480 eV). A barrier joins r²SCAN's Fermi level to the bulk's HSE06 band edges through the electrostatic potential in that middle. It and the interface energy are means of the cell's two interfaces. The interface energy is against the bulk semiconductor and the strained contact, whose strain energy is the learned potential's, at the chemical potentials given, which are in the middle of any range that is left free, and against the pure element for any added atoms. That with no reservoir has each cell at the potentials that favour it least, of those that the two crystals allow. A relaxation has settled once its forces are under 0.12 eV/Å and the next step promises under 0.03 eV, or once they are under 0.35 eV/Å and two steps have gained under 0.03 eV.", "check_against_measurements": {"summary": "This method failed its comparison with measurements on such contacts. Against published electron barriers of 28 contacts on ZnO and β-Ga₂O₃, it was 0.57 eV off (root mean square), and 0.28 eV too low on average. The difference between two contacts was 0.75 eV off, which is worse than the 0.25 eV of predicting none, as it makes barriers vary with the metal far more than measured ones do. Compounds and interface energies are unchecked. That comparison came before the search was made to favour stoichiometric faces, and a rerun of most of its cases was still worse than predicting none. The calculated gaps of ZnO and β-Ga₂O₃ are only 2.50 and 4.19 eV, against a measured 3.35 (as quoted in Allen's thesis, University of Canterbury, 2008) and 4.88 (as quoted by Mock et al., Physical Review B 96, 245205, 2017), so hole barriers are probably too low. So these values are this method's, and aren't known to be a real contact's.", "properties": {}}, "notes": ["every interface is clean and at 0 K; the search lets the outer 3 to 4 Å of each crystal mix, which for a reactive metal can take up most or all of the contact, as that may be only 11 Å thick", "the search is short and can miss the lowest arrangement, and the barriers have no image lowering or band bending", "the k-mesh is shifted to leave out the zone's centre, so states at a band's very edge aren't sampled; a negative barrier means that the Fermi level lies in the band, and its size is rough", "in choosing the cells, any more or less O than a stoichiometric face has was priced at whichever end of the semiconductor's range of chemical potentials favours it least"], "caution": "Some of these results are doubtful; see the notes after them.", "electron_barrier_eV": 0.1, "hole_barrier_eV": 4.09, "hse06_band_gap_eV": 4.19, "interface_energy_J_per_m2": 0.2, "interface_energy_with_no_reservoir_J_per_m2": 0.97, "values_are": "means over the cells", "cells_without_a_result": 0, "barrier_standard_error_eV": 0.18, "barrier_standard_error_is": "from the difference between a cell's two interfaces", "chemical_potentials_against_the_elements_eV": {"Ga": -0.72, "O": -3.0, "Zr": -0.72, "Ni": -0.36}, "cells": [{"contact_face": "(100)", "contact_strains_percent": [1.1, 0.2], "area_angstrom2": 74.5, "formula": "Ga84Ni32O104Zr20", "electron_barrier_eV": -0.03, "hole_barrier_eV": 4.22, "interface_energy_J_per_m2": 0.04, "k_mesh": [4, 2, 1], "largest_force_eV_per_angstrom": 0.024, "relaxation_settled": true, "thickest_mixed_layer_angstrom": 1.2, "contact_atoms": 70, "contact_atoms_over_3.6_angstrom_from_the_semiconductors": 38, "structure_from_the_learned_potential": {"lattice_angstrom": [[-6.077, 0.0, 0.0], [0.0, -12.256, 0.0], [1.504, 5.041, 38.376]], "species": ["Ga", "Ga", "Ga", "Zr", "Ga", "Zr", "Zr", "Zr", "Ni", "Ni", "Ni", "Ni", "Ni", "Ni", "Ni", "Ni", "Ga", "Ga", "Zr", "Zr", "Ga", "Ga", "Zr", "Zr", "O", "O", "O", "O", "O", "O", "O", "O", "Ga", "Ga", "Ga", "Ga", "O", "O", "O", "O", "Ga", "Ga", "Ga", "Ga", "O", "O", "O", "O", "O", "O", "O", "O", "Ga", "Ga", "Ga", "Ga", "O", "O", "O", "O", "Ga", "Ga", "Ga", "Ga", "O", "O", "O", "O", "O", "O", "O", "O", "Ga", "Ga", "Ga", "Ga", "O", "O", "O", "O", "Ga", "Ga", "Ga", "Ga", "O", "O", "O", "O", "O", "O", "O", "O", "Ga", "Ga", "Ga", "Ga", "O", "O", "O", "O", "Ga", "Ga", "Ga", "Ga", "O", "O", "O", "O", "O", "O", "O", "O", "Ga", "Ga", "Ga", "Ga", "O", "O", "O", "O", "Ga", "Ga", "Ga", "Ga", "O", "O", "O", "O", "O", "O", "O", "O", "Ga", "Ga", "Ga", "Ga", "O", "O", "O", "O", "Ga", "Ga", "Ga", "Ga", "O", "O", "O", "O", "O", "O", "O", "O", "Ga", "Ga", "Ga", "Ga", "O", "O", "O", "O", "Ga", "Ga", "Ga", "Ga", "O", "O", "O", "O", "O", "O", "O", "O", "Ga", "Ga", "Ga", "Ga", "O", "O", "O", "O", "Ga", "Ga", "Ga", "Ga", "O", "O", "O", "O", "O", "O", "O", "O", "Zr", "Zr", "Ga", "Ga", "Zr", "Zr", "Ga", "Ga", "Ni", "Ni", "Ni", "Ni", "Ni", "Ni", "Ni", "Ni", "Zr", "Zr", "Ga", "Zr", "Zr", "Ga", "Ga", "Ga", "Ni", "Ni", "Ni", "Ni", "Ni", "Ni", "Ni", "Ni", "Ga", "Ga", "Ga", "Ga", "Zr", "Zr", "Zr", "Zr", "Ni", "Ni", "Ni", "Ni", "Ni", "Ni", "Ni", "Ni"], "cartesian_positions_angstrom": [[-0.987, -5.597, -16.231], [-0.543, -11.723, -16.246], [-3.965, -8.545, -16.106], [-4.109, -5.461, -16.265], [-3.63, -2.416, -16.116], [-3.498, -11.589, -16.26], [-0.977, -8.819, -15.981], [-0.546, -2.689, -15.992], [-5.776, -7.053, -14.667], [-1.828, -0.927, -14.679], [-5.111, -10.397, -14.68], [-5.155, -0.798, -14.713], [-2.492, -4.27, -14.676], [-2.454, -6.931, -14.707], [-0.127, -4.693, -14.087], [-1.392, -10.828, -14.085], [-4.158, -5.714, -13.483], [-3.443, -11.849, -13.483], [-3.164, -8.966, -13.283], [-4.429, -2.825, -13.289], [-0.149, -8.89, -13.178], [-1.369, -2.759, -13.184], [-0.126, -12.257, -12.255], [-1.396, -6.131, -12.257], [-4.682, -8.574, -11.925], [-2.915, -2.437, -11.927], [-5.975, -2.113, -11.828], [-1.624, -8.243, -11.825], [-4.719, -12.059, -10.811], [-2.881, -5.933, -10.815], [-1.463, -12.172, -10.728], [-0.059, -6.044, -10.729], [-4.612, -8.966, -10.135], [-2.986, -2.837, -10.139], [-6.017, -2.778, -10.07], [-1.581, -8.905, -10.066], [-4.528, -3.838, -10.011], [-3.069, -9.966, -10.008], [-1.443, -3.791, -9.93], [-0.079, -9.919, -9.925], [-3.092, -11.873, -9.687], [-4.508, -5.745, -9.689], [-0.038, -11.778, -9.362], [-1.485, -5.65, -9.365], [-3.073, -1.435, -8.935], [-4.524, -7.563, -8.934], [-6.064, -1.444, -8.811], [-1.533, -7.57, -8.81], [-3.046, -5.504, -8.157], [-4.55, -11.632, -8.156], [-6.05, -5.52, -8.118], [-1.547, -11.648, -8.117], [-4.56, -1.274, -7.41], [-3.037, -7.401, -7.409], [-1.525, -1.275, -7.399], [-6.071, -7.402, -7.399], [-3.037, -9.322, -7.199], [-4.559, -3.194, -7.199], [-6.069, -9.328, -7.189], [-1.527, -3.2, -7.19], [-4.546, -10.306, -6.805], [-3.05, -4.179, -6.805], [0.002, -4.174, -6.799], [-1.522, -10.301, -6.799], [-4.551, -7.063, -6.29], [-3.045, -0.938, -6.29], [-1.518, -7.047, -6.275], [-0.001, -0.92, -6.274], [-4.555, -10.776, -5.054], [-3.042, -4.648, -5.054], [-1.521, -10.772, -5.051], [0.001, -4.644, -5.051], [-4.557, -7.505, -4.484], [-3.038, -1.377, -4.484], [-1.519, -7.505, -4.484], [0.0, -1.377, -4.484], [-4.557, -2.371, -4.196], [-3.038, -8.498, -4.196], [-1.519, -2.371, -4.196], [0.0, -8.498, -4.196], [-4.557, -4.28, -3.866], [-3.038, -10.408, -3.866], [-1.519, -4.28, -3.866], [0.0, -10.408, -3.866], [-4.557, -6.171, -3.178], [-3.038, -0.043, -3.178], [-1.519, -6.171, -3.178], [0.0, -0.043, -3.178], [-4.557, -10.242, -2.462], [-3.038, -4.115, -2.462], [-1.519, -10.242, -2.462], [0.0, -4.115, -2.462], [-4.557, -12.133, -1.775], [-3.038, -6.005, -1.775], [-1.519, -12.133, -1.775], [0.0, -6.005, -1.775], [-4.557, -1.787, -1.445], [-3.038, -7.915, -1.445], [-1.519, -1.787, -1.445], [0.0, -7.915, -1.445], [-4.557, -8.908, -1.156], [-3.038, -2.78, -1.156], [-1.519, -8.908, -1.156], [0.0, -2.78, -1.156], [-4.557, -5.652, -0.616], [-3.038, -11.78, -0.616], [-1.519, -5.652, -0.616], [0.0, -11.78, -0.616], [-4.557, -9.376, 0.616], [-3.038, -3.248, 0.616], [-1.519, -9.376, 0.616], [0.0, -3.248, 0.616], [-4.557, -6.119, 1.156], [-3.038, -12.247, 1.156], [-1.519, -6.119, 1.156], [0.0, -12.247, 1.156], [-4.557, -0.985, 1.445], [-3.038, -7.113, 1.445], [-1.519, -0.985, 1.445], [0.0, -7.113, 1.445], [-4.557, -2.894, 1.775], [-3.038, -9.022, 1.775], [-1.519, -2.894, 1.775], [0.0, -9.022, 1.775], [-4.557, -4.785, 2.462], [-3.038, -10.913, 2.462], [-1.519, -4.785, 2.462], [0.0, -10.913, 2.462], [-4.557, -8.857, 3.178], [-3.038, -2.729, 3.178], [-1.519, -8.857, 3.178], [0.0, -2.729, 3.178], [-4.557, -10.747, 3.866], [-3.038, -4.619, 3.866], [-1.519, -10.747, 3.866], [0.0, -4.619, 3.866], [-4.557, -0.401, 4.196], [-3.038, -6.529, 4.196], [-1.519, -0.401, 4.196], [0.0, -6.529, 4.196], [-4.557, -7.522, 4.484], [-3.038, -1.394, 4.484], [-1.519, -7.522, 4.484], [0.0, -1.394, 4.484], [-4.56, -4.252, 5.055], [-3.039, -10.384, 5.052], [-1.518, -4.256, 5.051], [0.003, -10.38, 5.055], [-4.564, -7.963, 6.29], [-3.038, -1.852, 6.275], [-1.52, -7.981, 6.274], [0.007, -1.835, 6.29], [-3.039, -10.852, 6.8], [-1.515, -4.726, 6.8], [-6.063, -10.847, 6.806], [-4.567, -4.72, 6.806], [-1.51, -11.827, 7.187], [-3.045, -5.7, 7.186], [-4.554, -11.832, 7.201], [-0.0, -5.706, 7.199], [-1.514, -1.495, 7.398], [-3.044, -7.625, 7.399], [-6.079, -7.627, 7.41], [-4.556, -1.496, 7.41], [-3.064, -9.506, 8.118], [-1.492, -3.377, 8.115], [-4.563, -3.394, 8.155], [-6.069, -9.523, 8.158], [-1.504, -7.456, 8.81], [-3.05, -1.327, 8.81], [-4.589, -7.464, 8.933], [-6.041, -1.335, 8.934], [-1.554, -9.377, 9.367], [-3.0, -3.248, 9.364], [-4.607, -9.282, 9.69], [-6.024, -3.154, 9.686], [-2.96, -5.109, 9.92], [-1.596, -11.238, 9.923], [-6.045, -5.06, 10.013], [-4.587, -11.189, 10.017], [-1.457, -6.12, 10.066], [-3.098, 0.006, 10.069], [-4.502, -6.061, 10.134], [-0.054, -12.19, 10.139], [-2.978, -8.98, 10.73], [-1.575, -2.854, 10.728], [-0.16, -9.092, 10.815], [-4.394, -2.967, 10.812], [-1.416, -6.78, 11.826], [-3.139, -0.657, 11.829], [-0.127, -0.33, 11.927], [-4.428, -6.452, 11.923], [-1.64, -8.891, 12.26], [-2.918, -2.767, 12.254], [-1.674, -0.011, 13.179], [-2.882, -6.129, 13.171], [-5.939, -6.063, 13.282], [-4.692, 0.055, 13.289], [-4.952, -9.318, 13.481], [-5.67, -3.179, 13.484], [-1.64, -4.193, 14.083], [-2.907, -10.333, 14.087], [-0.543, -10.763, 14.682], [-3.957, -1.973, 14.707], [-0.578, -8.098, 14.703], [-4.001, -4.627, 14.68], [-3.336, -7.966, 14.659], [-1.199, -1.83, 14.688], [-2.5, -0.076, 15.993], [-2.053, -6.205, 15.974], [-5.145, -6.48, 16.104], [-5.002, -9.561, 16.266], [-5.618, -3.437, 16.263], [-5.483, -0.356, 16.115], [-2.495, -3.299, 16.238], [-2.047, -9.425, 16.223], [-3.85, -4.976, 17.663], [-1.068, -1.608, 17.454], [-3.939, -11.248, 17.872], [-0.679, -7.895, 17.541], [-3.878, -1.77, 17.556], [-0.692, -11.1, 17.675], [-3.476, -7.722, 17.437], [-0.655, -5.098, 17.869], [-5.334, -3.506, 19.209], [-2.302, -0.357, 19.159], [-5.318, -9.633, 19.216], [-2.264, -6.487, 19.165], [-5.252, -6.637, 19.226], [-2.344, -3.356, 19.144], [-5.392, -0.512, 19.251], [-2.236, -9.483, 19.117], [-0.86, -4.902, 20.504], [-4.12, -2.259, 20.926], [-0.847, -11.137, 20.695], [-3.732, -8.222, 20.818], [-0.853, -2.094, 20.833], [-3.693, -11.008, 20.5], [-0.475, -8.376, 20.914], [-3.754, -5.009, 20.708]]}, "structure_relaxed_in_r2scan": {"lattice_angstrom": [[-6.077, 0.0, 0.0], [0.0, -12.256, 0.0], [1.511, 5.134, 38.372]], "species": ["Ga", "Ga", "Ga", "Zr", "Ga", "Zr", "Zr", "Zr", "Ni", "Ni", "Ni", "Ni", "Ni", "Ni", "Ni", "Ni", "Ga", "Ga", "Zr", "Zr", "Ga", "Ga", "Zr", "Zr", "O", "O", "O", "O", "O", "O", "O", "O", "Ga", "Ga", "Ga", "Ga", "O", "O", "O", "O", "Ga", "Ga", "Ga", "Ga", "O", "O", "O", "O", "O", "O", "O", "O", "Ga", "Ga", "Ga", "Ga", "O", "O", "O", "O", "Ga", "Ga", "Ga", "Ga", "O", "O", "O", "O", "O", "O", "O", "O", "Ga", "Ga", "Ga", "Ga", "O", "O", "O", "O", "Ga", "Ga", "Ga", "Ga", "O", "O", "O", "O", "O", "O", "O", "O", "Ga", "Ga", "Ga", "Ga", "O", "O", "O", "O", "Ga", "Ga", "Ga", "Ga", "O", "O", "O", "O", "O", "O", "O", "O", "Ga", "Ga", "Ga", "Ga", "O", "O", "O", "O", "Ga", "Ga", "Ga", "Ga", "O", "O", "O", "O", "O", "O", "O", "O", "Ga", "Ga", "Ga", "Ga", "O", "O", "O", "O", "Ga", "Ga", "Ga", "Ga", "O", "O", "O", "O", "O", "O", "O", "O", "Ga", "Ga", "Ga", "Ga", "O", "O", "O", "O", "Ga", "Ga", "Ga", "Ga", "O", "O", "O", "O", "O", "O", "O", "O", "Ga", "Ga", "Ga", "Ga", "O", "O", "O", "O", "Ga", "Ga", "Ga", "Ga", "O", "O", "O", "O", "O", "O", "O", "O", "Zr", "Zr", "Ga", "Ga", "Zr", "Zr", "Ga", "Ga", "Ni", "Ni", "Ni", "Ni", "Ni", "Ni", "Ni", "Ni", "Zr", "Zr", "Ga", "Zr", "Zr", "Ga", "Ga", "Ga", "Ni", "Ni", "Ni", "Ni", "Ni", "Ni", "Ni", "Ni", "Ga", "Ga", "Ga", "Ga", "Zr", "Zr", "Zr", "Zr", "Ni", "Ni", "Ni", "Ni", "Ni", "Ni", "Ni", "Ni"], "cartesian_positions_angstrom": [[-0.923, -5.584, -16.251], [-0.598, -11.714, -16.258], [-3.974, -8.568, -16.112], [-4.086, -5.487, -16.258], [-3.625, -2.438, -16.115], [-3.514, -11.613, -16.259], [-0.972, -8.854, -15.96], [-0.552, -2.725, -15.966], [-5.811, -7.048, -14.619], [-1.788, -0.919, -14.622], [-5.147, -10.429, -14.645], [-5.223, -0.812, -14.683], [-2.453, -4.299, -14.646], [-2.379, -6.941, -14.681], [-0.072, -4.68, -14.071], [-1.45, -10.81, -14.071], [-4.132, -5.738, -13.481], [-3.467, -11.868, -13.482], [-3.198, -8.934, -13.304], [-4.4, -2.804, -13.306], [-0.178, -8.903, -13.175], [-1.343, -2.774, -13.178], [-0.181, -12.268, -12.325], [-1.339, -6.14, -12.326], [-4.688, -8.588, -11.902], [-2.91, -2.459, -11.904], [-5.97, -2.116, -11.815], [-1.628, -8.245, -11.814], [-4.754, -12.045, -10.782], [-2.844, -5.918, -10.782], [-1.47, -12.151, -10.695], [-0.051, -6.024, -10.695], [-4.618, -8.963, -10.124], [-2.979, -2.835, -10.125], [-6.006, -2.77, -10.076], [-1.591, -8.898, -10.076], [-4.519, -3.827, -9.924], [-3.079, -9.955, -9.923], [-1.435, -3.761, -9.84], [-0.086, -9.889, -9.838], [-3.12, -11.876, -9.754], [-4.478, -5.748, -9.754], [-0.048, -11.772, -9.383], [-1.473, -5.644, -9.384], [-3.07, -1.422, -8.902], [-4.526, -7.549, -8.901], [-6.065, -1.448, -8.782], [-1.532, -7.575, -8.782], [-3.029, -5.504, -8.12], [-4.568, -11.632, -8.12], [-6.084, -5.516, -8.07], [-1.513, -11.644, -8.07], [-4.56, -1.256, -7.421], [-3.036, -7.384, -7.42], [-1.526, -1.25, -7.409], [-6.07, -7.378, -7.409], [-3.034, -9.305, -7.121], [-4.562, -3.177, -7.121], [-6.06, -9.296, -7.102], [-1.537, -3.169, -7.102], [-4.544, -10.304, -6.808], [-3.052, -4.176, -6.808], [-0.008, -4.16, -6.802], [-1.512, -10.288, -6.802], [-4.549, -7.05, -6.266], [-3.048, -0.922, -6.266], [-1.521, -7.042, -6.248], [0.001, -0.914, -6.248], [-4.554, -10.759, -5.029], [-3.042, -4.631, -5.029], [-1.519, -10.752, -5.025], [0.0, -4.624, -5.025], [-4.557, -7.505, -4.484], [-3.038, -1.377, -4.484], [-1.519, -7.505, -4.484], [0.0, -1.377, -4.484], [-4.557, -2.371, -4.196], [-3.038, -8.498, -4.196], [-1.519, -2.371, -4.196], [0.0, -8.498, -4.196], [-4.557, -4.28, -3.866], [-3.038, -10.408, -3.866], [-1.519, -4.28, -3.866], [0.0, -10.408, -3.866], [-4.557, -6.171, -3.178], [-3.038, -0.043, -3.178], [-1.519, -6.171, -3.178], [0.0, -0.043, -3.178], [-4.557, -10.242, -2.462], [-3.038, -4.115, -2.462], [-1.519, -10.242, -2.462], [0.0, -4.115, -2.462], [-4.557, -12.133, -1.775], [-3.038, -6.005, -1.775], [-1.519, -12.133, -1.775], [0.0, -6.005, -1.775], [-4.557, -1.787, -1.445], [-3.038, -7.915, -1.445], [-1.519, -1.787, -1.445], [0.0, -7.915, -1.445], [-4.557, -8.908, -1.156], [-3.038, -2.78, -1.156], [-1.519, -8.908, -1.156], [0.0, -2.78, -1.156], [-4.557, -5.652, -0.616], [-3.038, -11.78, -0.616], [-1.519, -5.652, -0.616], [0.0, -11.78, -0.616], [-4.557, -9.376, 0.616], [-3.038, -3.248, 0.616], [-1.519, -9.376, 0.616], [0.0, -3.248, 0.616], [-4.557, -6.119, 1.156], [-3.038, -12.247, 1.156], [-1.519, -6.119, 1.156], [0.0, -12.247, 1.156], [-4.557, -0.985, 1.445], [-3.038, -7.113, 1.445], [-1.519, -0.985, 1.445], [0.0, -7.113, 1.445], [-4.557, -2.894, 1.775], [-3.038, -9.022, 1.775], [-1.519, -2.894, 1.775], [0.0, -9.022, 1.775], [-4.557, -4.785, 2.462], [-3.038, -10.913, 2.462], [-1.519, -4.785, 2.462], [0.0, -10.913, 2.462], [-4.557, -8.857, 3.178], [-3.038, -2.729, 3.178], [-1.519, -8.857, 3.178], [0.0, -2.729, 3.178], [-4.557, -10.747, 3.866], [-3.038, -4.619, 3.866], [-1.519, -10.747, 3.866], [0.0, -4.619, 3.866], [-4.557, -0.401, 4.196], [-3.038, -6.529, 4.196], [-1.519, -0.401, 4.196], [0.0, -6.529, 4.196], [-4.557, -7.522, 4.484], [-3.038, -1.394, 4.484], [-1.519, -7.522, 4.484], [0.0, -1.394, 4.484], [-4.561, -4.269, 5.029], [-3.038, -10.404, 5.026], [-1.519, -4.276, 5.025], [0.003, -10.397, 5.029], [-4.566, -7.98, 6.266], [-3.039, -1.859, 6.248], [-1.518, -7.988, 6.248], [0.01, -1.851, 6.266], [-3.03, -10.871, 6.801], [-1.527, -4.743, 6.801], [-6.062, -10.855, 6.807], [-4.571, -4.727, 6.807], [-1.502, -11.862, 7.102], [-3.055, -5.734, 7.102], [-4.553, -11.854, 7.121], [-0.004, -5.726, 7.12], [-1.512, -1.525, 7.409], [-3.044, -7.653, 7.409], [-6.079, -7.647, 7.42], [-4.554, -1.519, 7.421], [-3.032, -9.515, 8.07], [-1.524, -3.386, 8.069], [-4.548, -3.399, 8.119], [-6.085, -9.527, 8.119], [-1.507, -7.456, 8.782], [-3.049, -1.328, 8.782], [-4.588, -7.482, 8.9], [-6.044, -1.354, 8.901], [-1.565, -9.389, 9.382], [-2.99, -3.261, 9.381], [-4.637, -9.284, 9.752], [-5.995, -3.156, 9.752], [-2.952, -5.143, 9.839], [-1.603, -11.271, 9.841], [-6.036, -5.078, 9.922], [-4.596, -11.206, 9.923], [-1.447, -6.134, 10.077], [-3.108, -0.006, 10.078], [-4.497, -6.069, 10.123], [-0.059, -12.197, 10.125], [-2.988, -9.01, 10.693], [-1.568, -2.883, 10.693], [-0.194, -9.116, 10.78], [-4.361, -2.989, 10.78], [-1.41, -6.793, 11.814], [-3.145, -0.666, 11.814], [-0.128, -0.323, 11.902], [-4.427, -6.449, 11.901], [-1.699, -8.899, 12.324], [-2.858, -2.771, 12.323], [-1.695, -0.013, 13.177], [-2.861, -6.139, 13.174], [-5.916, -6.108, 13.305], [-4.716, 0.017, 13.306], [-4.982, -9.306, 13.482], [-5.65, -3.176, 13.484], [-1.591, -4.234, 14.07], [-2.964, -10.364, 14.07], [-0.584, -10.748, 14.647], [-3.895, -1.979, 14.682], [-0.657, -8.107, 14.679], [-3.97, -4.619, 14.646], [-3.301, -7.996, 14.616], [-1.254, -1.869, 14.621], [-2.494, -0.067, 15.965], [-2.061, -6.194, 15.958], [-5.14, -6.485, 16.112], [-5.024, -9.565, 16.259], [-5.606, -3.439, 16.261], [-5.493, -0.36, 16.114], [-2.444, -3.338, 16.255], [-2.112, -9.466, 16.247], [-3.821, -4.973, 17.67], [-1.102, -1.594, 17.42], [-3.88, -11.161, 17.866], [-0.732, -7.912, 17.539], [-3.826, -1.778, 17.546], [-0.723, -11.097, 17.67], [-3.452, -7.718, 17.412], [-0.7, -5.021, 17.866], [-5.316, -3.449, 19.195], [-2.285, -0.348, 19.175], [-5.329, -9.58, 19.199], [-2.279, -6.48, 19.18], [-5.262, -6.611, 19.2], [-2.329, -3.322, 19.169], [-5.38, -0.482, 19.211], [-2.239, -9.451, 19.158], [-0.81, -4.915, 20.507], [-4.142, -2.198, 20.952], [-0.805, -11.079, 20.701], [-3.778, -8.151, 20.831], [-0.797, -2.017, 20.838], [-3.744, -11.031, 20.508], [-0.438, -8.321, 20.945], [-3.783, -4.947, 20.702]]}}, {"contact_face": "(110)", "contact_strains_percent": [6.3, 1.1], "area_angstrom2": 55.9, "formula": "Ga62Ni25O75Zr17", "electron_barrier_eV": -0.0, "hole_barrier_eV": 4.19, "interface_energy_J_per_m2": 0.14, "rough_electron_barriers_at_the_semiconductors_upper_and_lower_faces_from_the_field_in_its_middle_eV": [-0.14, 0.14], "k_mesh": [4, 4, 1], "largest_force_eV_per_angstrom": 0.131, "relaxation_settled": true, "thickest_mixed_layer_angstrom": 0.7, "contact_atoms": 56, "contact_atoms_over_3.6_angstrom_from_the_semiconductors": 32, "structure_from_the_learned_potential": {"lattice_angstrom": [[4.557, 6.128, 0.0], [-4.557, 6.128, 0.0], [1.077, 3.791, 38.341]], "species": ["Zr", "Ga", "Ga", "Ni", "Ni", "Zr", "Ni", "Ni", "O", "Ni", "Ga", "Ga", "Ni", "Zr", "Zr", "Zr", "O", "O", "O", "Ga", "Ga", "Ga", "O", "O", "O", "Ga", "Ga", "Ga", "O", "O", "O", "O", "O", "O", "Ga", "Ga", "Ga", "O", "O", "O", "Ga", "Ga", "Ga", "O", "O", "O", "O", "O", "O", "Ga", "Ga", "Ga", "O", "O", "O", "Ga", "Ga", "Ga", "O", "O", "O", "O", "O", "O", "Ga", "Ga", "Ga", "O", "O", "O", "Ga", "Ga", "Ga", "O", "O", "O", "O", "O", "O", "Ga", "Ga", "Ga", "O", "O", "O", "Ga", "Ga", "Ga", "O", "O", "O", "O", "O", "O", "Ga", "Ga", "Ga", "O", "O", "O", "Ga", "Ga", "Ga", "O", "O", "O", "O", "O", "O", "Ga", "Ga", "Ga", "O", "O", "O", "Ga", "Ga", "Ga", "O", "O", "O", "O", "O", "O", "Ga", "Ga", "Ga", "O", "Ga", "Ga", "O", "O", "O", "O", "O", "Ga", "Zr", "O", "O", "Zr", "Zr", "Zr", "Ni", "Ni", "Ga", "Ni", "Ga", "Ni", "Ni", "Ga", "Ni", "Ni", "Ga", "Zr", "Zr", "Ni", "Ni", "Ga", "Ga", "Zr", "Zr", "Ni", "Ni", "Ni", "Ni", "Ga", "Ga", "Zr", "Zr", "Ni", "Ni", "Ni", "Ni", "Ga", "Ga", "Zr", "Zr", "Ni", "Ni"], "cartesian_positions_angstrom": [[1.562, 3.078, -14.875], [-3.197, 6.365, -14.902], [1.534, 6.21, -14.637], [3.597, 4.765, -14.771], [-0.453, 4.68, -14.641], [1.513, 9.4, -14.475], [-0.891, 1.234, -14.197], [-0.656, 7.322, -14.111], [-3.086, 4.604, -12.924], [-3.05, 7.817, -12.84], [-0.538, 3.049, -12.726], [-0.993, 9.194, -12.721], [1.522, 4.436, -12.687], [-1.432, 5.68, -12.328], [-0.184, 11.851, -12.346], [1.463, 7.208, -11.992], [-3.077, 6.333, -10.881], [3.072, 6.443, -10.804], [-0.101, 6.415, -10.81], [1.509, 3.434, -10.444], [-0.106, 9.544, -10.305], [-1.44, 3.407, -10.305], [1.498, 8.411, -10.05], [-1.592, 8.537, -9.756], [0.049, 2.415, -9.748], [-1.553, 6.685, -9.418], [0.026, 0.558, -9.427], [1.526, 6.622, -9.214], [1.513, 4.741, -8.901], [-0.005, 10.856, -8.91], [-1.539, 4.726, -8.91], [3.07, 6.771, -8.086], [-3.042, 6.743, -8.109], [-0.031, 6.77, -8.092], [3.041, 4.809, -7.432], [-3.04, 4.822, -7.454], [-0.005, 4.81, -7.434], [1.518, 9.027, -7.238], [-1.526, 9.062, -7.099], [0.006, 2.937, -7.095], [1.518, 1.956, -6.78], [-0.005, 8.114, -6.761], [3.042, 8.118, -6.759], [-1.527, 5.164, -6.298], [0.007, 11.29, -6.298], [1.519, 5.203, -6.295], [3.032, 7.599, -5.033], [0.006, 7.598, -5.034], [-3.039, 7.586, -5.036], [-1.519, 4.751, -4.484], [0.0, 10.878, -4.484], [1.519, 4.751, -4.484], [-1.519, 9.885, -4.196], [0.0, 3.757, -4.196], [1.519, 9.885, -4.196], [-1.519, 7.976, -3.866], [0.0, 1.848, -3.866], [1.519, 7.976, -3.866], [-1.519, 6.085, -3.178], [0.0, 12.213, -3.178], [1.519, 6.085, -3.178], [3.038, 8.141, -2.462], [0.0, 8.141, -2.462], [-3.038, 8.141, -2.462], [3.038, 6.251, -1.775], [0.0, 6.251, -1.775], [-3.038, 6.251, -1.775], [3.038, 4.341, -1.445], [0.0, 4.341, -1.445], [-3.038, 4.341, -1.445], [-1.519, 3.348, -1.156], [0.0, 9.476, -1.156], [1.519, 3.348, -1.156], [-1.519, 6.604, -0.616], [0.0, 0.476, -0.616], [1.519, 6.604, -0.616], [-1.519, 2.88, 0.616], [0.0, 9.008, 0.616], [1.519, 2.88, 0.616], [-1.519, 6.136, 1.156], [0.0, 0.008, 1.156], [1.519, 6.136, 1.156], [3.038, 5.143, 1.445], [0.0, 5.143, 1.445], [-3.038, 5.143, 1.445], [-1.519, 9.361, 1.775], [0.0, 3.233, 1.775], [1.519, 9.361, 1.775], [-1.519, 7.471, 2.462], [0.0, 1.343, 2.462], [1.519, 7.471, 2.462], [-1.519, 3.399, 3.178], [0.0, 9.527, 3.178], [1.519, 3.399, 3.178], [3.038, 7.636, 3.866], [0.0, 7.636, 3.866], [-3.038, 7.636, 3.866], [3.038, 5.727, 4.196], [0.0, 5.727, 4.196], [-3.038, 5.727, 4.196], [-1.519, 4.734, 4.484], [0.0, 10.861, 4.484], [1.519, 4.734, 4.484], [-1.52, 7.996, 5.059], [0.0, 1.88, 5.046], [1.52, 8.002, 5.043], [-1.516, 4.292, 6.294], [0.026, 10.426, 6.278], [1.49, 4.311, 6.289], [1.51, 7.508, 6.777], [0.014, 1.39, 6.782], [-1.521, 7.552, 6.822], [3.042, 6.565, 7.184], [-3.029, 6.578, 7.224], [-0.011, 6.584, 7.232], [3.043, 4.65, 7.367], [-3.009, 4.66, 7.443], [-0.031, 4.672, 7.455], [-1.519, 8.923, 8.105], [1.512, 8.813, 8.133], [0.006, 2.689, 8.155], [0.055, 10.968, 8.802], [1.463, 4.85, 8.835], [-1.509, 4.73, 8.892], [-1.52, 2.761, 9.431], [0.02, 9.09, 9.446], [1.485, 2.992, 9.475], [3.043, 7.072, 10.035], [-4.434, 6.184, 10.069], [1.426, 6.162, 10.143], [-3.01, 7.31, 10.179], [-0.028, 7.27, 10.231], [-1.516, 9.432, 10.624], [1.612, 9.447, 10.662], [-0.106, 3.378, 10.747], [-1.445, 5.05, 10.79], [-1.54, 7.759, 11.739], [0.123, 11.429, 11.691], [1.43, 5.264, 11.786], [1.262, 9.862, 12.659], [0.298, 3.747, 12.827], [3.095, 5.428, 12.891], [-1.529, 5.576, 13.29], [-1.549, 1.91, 13.618], [-3.793, 7.2, 13.568], [-0.906, 9.254, 13.858], [0.612, 7.138, 13.659], [0.772, 11.412, 15.057], [0.305, 5.465, 15.36], [-1.653, 3.943, 15.22], [0.324, 2.463, 15.56], [0.889, 8.697, 15.396], [2.195, 4.022, 15.455], [-1.746, 7.155, 15.459], [2.828, 6.881, 15.743], [-2.251, 2.759, 17.406], [-2.278, 8.753, 17.508], [0.433, 7.105, 17.422], [0.559, 0.855, 17.458], [0.09, 3.972, 17.74], [0.036, 10.152, 17.313], [-2.202, 5.299, 17.292], [2.233, 5.269, 17.626], [0.718, 5.835, 19.594], [-4.228, 5.539, 19.566], [-2.21, 4.042, 19.555], [2.666, 3.84, 19.596], [2.812, 7.235, 19.384], [-1.736, 6.908, 19.432], [0.452, 8.573, 19.549], [0.733, 2.159, 19.599], [-2.113, 2.614, 21.586], [-2.1, 8.442, 21.657], [0.261, 7.077, 21.668], [0.376, 0.858, 21.643], [0.247, 4.009, 21.466], [0.22, 10.125, 21.726], [-2.057, 5.507, 21.632], [2.586, 5.507, 21.323]]}, "structure_relaxed_in_r2scan": {"lattice_angstrom": [[4.557, 6.128, 0.0], [-4.557, 6.128, 0.0], [1.176, 3.903, 38.34]], "species": ["Zr", "Ga", "Ga", "Ni", "Ni", "Zr", "Ni", "Ni", "O", "Ni", "Ga", "Ga", "Ni", "Zr", "Zr", "Zr", "O", "O", "O", "Ga", "Ga", "Ga", "O", "O", "O", "Ga", "Ga", "Ga", "O", "O", "O", "O", "O", "O", "Ga", "Ga", "Ga", "O", "O", "O", "Ga", "Ga", "Ga", "O", "O", "O", "O", "O", "O", "Ga", "Ga", "Ga", "O", "O", "O", "Ga", "Ga", "Ga", "O", "O", "O", "O", "O", "O", "Ga", "Ga", "Ga", "O", "O", "O", "Ga", "Ga", "Ga", "O", "O", "O", "O", "O", "O", "Ga", "Ga", "Ga", "O", "O", "O", "Ga", "Ga", "Ga", "O", "O", "O", "O", "O", "O", "Ga", "Ga", "Ga", "O", "O", "O", "Ga", "Ga", "Ga", "O", "O", "O", "O", "O", "O", "Ga", "Ga", "Ga", "O", "O", "O", "Ga", "Ga", "Ga", "O", "O", "O", "O", "O", "O", "Ga", "Ga", "Ga", "O", "Ga", "Ga", "O", "O", "O", "O", "O", "Ga", "Zr", "O", "O", "Zr", "Zr", "Zr", "Ni", "Ni", "Ga", "Ni", "Ga", "Ni", "Ni", "Ga", "Ni", "Ni", "Ga", "Zr", "Zr", "Ni", "Ni", "Ga", "Ga", "Zr", "Zr", "Ni", "Ni", "Ni", "Ni", "Ga", "Ga", "Zr", "Zr", "Ni", "Ni", "Ni", "Ni", "Ga", "Ga", "Zr", "Zr", "Ni", "Ni"], "cartesian_positions_angstrom": [[1.506, 2.955, -14.962], [-3.204, 6.225, -14.878], [1.542, 6.188, -14.72], [3.562, 4.651, -14.724], [-0.454, 4.611, -14.602], [1.522, 9.268, -14.409], [-0.919, 1.117, -14.102], [-0.598, 7.209, -14.073], [-3.062, 4.339, -12.744], [-3.039, 7.643, -12.924], [-0.413, 2.948, -12.738], [-1.098, 9.086, -12.785], [1.538, 4.406, -12.7], [-1.441, 5.558, -12.318], [-0.139, 11.706, -12.316], [1.478, 6.883, -12.012], [-3.061, 6.328, -10.855], [3.146, 6.386, -10.76], [-0.155, 6.374, -10.776], [1.517, 3.482, -10.464], [-0.093, 9.529, -10.322], [-1.442, 3.399, -10.311], [1.508, 8.361, -10.086], [-1.6, 8.556, -9.739], [0.071, 2.431, -9.736], [-1.574, 6.696, -9.45], [0.045, 0.567, -9.451], [1.53, 6.661, -9.191], [1.517, 4.781, -8.841], [0.005, 10.857, -8.841], [-1.535, 4.731, -8.84], [3.075, 6.799, -8.06], [-3.041, 6.766, -8.089], [-0.034, 6.797, -8.07], [3.05, 4.836, -7.445], [-3.04, 4.846, -7.466], [-0.012, 4.84, -7.447], [1.518, 9.051, -7.17], [-1.526, 9.094, -7.038], [0.007, 2.97, -7.038], [1.518, 1.978, -6.791], [-0.011, 8.129, -6.761], [3.049, 8.135, -6.756], [-1.53, 5.19, -6.266], [0.01, 11.317, -6.266], [1.519, 5.222, -6.266], [3.034, 7.621, -5.011], [0.004, 7.621, -5.013], [-3.039, 7.614, -5.021], [-1.519, 4.751, -4.484], [0.0, 10.878, -4.484], [1.519, 4.751, -4.484], [-1.519, 9.885, -4.196], [0.0, 3.757, -4.196], [1.519, 9.885, -4.196], [-1.519, 7.976, -3.866], [0.0, 1.848, -3.866], [1.519, 7.976, -3.866], [-1.519, 6.085, -3.178], [0.0, 12.213, -3.178], [1.519, 6.085, -3.178], [3.038, 8.141, -2.462], [0.0, 8.141, -2.462], [-3.038, 8.141, -2.462], [3.038, 6.251, -1.775], [0.0, 6.251, -1.775], [-3.038, 6.251, -1.775], [3.038, 4.341, -1.445], [0.0, 4.341, -1.445], [-3.038, 4.341, -1.445], [-1.519, 3.348, -1.156], [0.0, 9.476, -1.156], [1.519, 3.348, -1.156], [-1.519, 6.604, -0.616], [0.0, 0.476, -0.616], [1.519, 6.604, -0.616], [-1.519, 2.88, 0.616], [0.0, 9.008, 0.616], [1.519, 2.88, 0.616], [-1.519, 6.136, 1.156], [0.0, 0.008, 1.156], [1.519, 6.136, 1.156], [3.038, 5.143, 1.445], [0.0, 5.143, 1.445], [-3.038, 5.143, 1.445], [-1.519, 9.361, 1.775], [0.0, 3.233, 1.775], [1.519, 9.361, 1.775], [-1.519, 7.471, 2.462], [0.0, 1.343, 2.462], [1.519, 7.471, 2.462], [-1.519, 3.399, 3.178], [0.0, 9.527, 3.178], [1.519, 3.399, 3.178], [3.038, 7.636, 3.866], [0.0, 7.636, 3.866], [-3.038, 7.636, 3.866], [3.038, 5.727, 4.196], [0.0, 5.727, 4.196], [-3.038, 5.727, 4.196], [-1.519, 4.734, 4.484], [0.0, 10.861, 4.484], [1.519, 4.734, 4.484], [-1.521, 7.986, 5.031], [-0.001, 1.865, 5.02], [1.518, 7.99, 5.021], [-1.528, 4.281, 6.267], [0.022, 10.428, 6.261], [1.485, 4.304, 6.264], [1.499, 7.514, 6.78], [0.006, 1.39, 6.779], [-1.528, 7.563, 6.823], [3.033, 6.555, 7.109], [-3.034, 6.569, 7.15], [-0.022, 6.572, 7.154], [3.033, 4.642, 7.381], [-3.012, 4.661, 7.459], [-0.047, 4.667, 7.456], [-1.527, 8.928, 8.068], [1.498, 8.816, 8.118], [-0.01, 2.697, 8.114], [0.036, 10.975, 8.783], [1.452, 4.86, 8.79], [-1.53, 4.745, 8.839], [-1.532, 2.721, 9.414], [0.017, 9.119, 9.485], [1.45, 3.014, 9.487], [3.017, 7.039, 9.955], [-4.472, 6.162, 10.109], [1.405, 6.148, 10.149], [-3.088, 7.332, 10.144], [-0.001, 7.308, 10.207], [-1.546, 9.421, 10.574], [1.647, 9.504, 10.67], [-0.159, 3.404, 10.694], [-1.488, 4.912, 10.809], [-1.575, 7.654, 11.657], [0.083, 11.387, 11.699], [1.431, 5.233, 11.746], [1.232, 9.834, 12.776], [0.322, 3.696, 12.918], [3.058, 5.32, 12.907], [-1.56, 5.658, 13.282], [-1.539, 1.892, 13.609], [-3.745, 7.131, 13.663], [-1.008, 9.007, 13.751], [0.631, 7.084, 13.631], [0.732, 11.34, 15.12], [0.397, 5.214, 15.02], [-1.657, 3.907, 15.226], [0.285, 2.419, 15.642], [0.875, 8.638, 15.416], [2.295, 3.897, 15.491], [-1.66, 7.011, 15.607], [2.801, 6.765, 15.691], [-2.053, 2.658, 17.41], [-2.382, 8.767, 17.54], [0.57, 7.084, 17.488], [0.467, 0.81, 17.484], [0.135, 4.138, 17.665], [0.058, 9.96, 17.382], [-2.337, 5.18, 17.366], [2.489, 5.33, 17.776], [0.716, 5.843, 19.669], [-4.291, 5.474, 19.52], [-2.111, 4.048, 19.562], [2.715, 3.731, 19.632], [2.822, 7.222, 19.552], [-1.734, 6.929, 19.372], [0.547, 8.545, 19.627], [0.674, 2.203, 19.597], [-1.916, 2.712, 21.599], [-2.079, 8.388, 21.692], [0.223, 7.111, 21.715], [0.467, 0.834, 21.646], [0.354, 4.042, 21.507], [0.346, 10.107, 21.736], [-1.938, 5.566, 21.606], [2.714, 5.347, 21.355]]}}, {"contact_face": "(110)", "contact_strains_percent": [0.2, -4.7], "area_angstrom2": 74.5, "formula": "Ga80Ni34O97Zr20", "electron_barrier_eV": 0.34, "hole_barrier_eV": 3.85, "interface_energy_J_per_m2": 0.41, "rough_electron_barriers_at_the_semiconductors_upper_and_lower_faces_from_the_field_in_its_middle_eV": [0.85, -0.18], "k_mesh": [4, 2, 1], "largest_force_eV_per_angstrom": 0.105, "relaxation_settled": true, "thickest_mixed_layer_angstrom": 0.7, "contact_atoms": 71, "contact_atoms_over_3.6_angstrom_from_the_semiconductors": 44, "structure_from_the_learned_potential": {"lattice_angstrom": [[-6.077, 0.0, 0.0], [0.0, -12.256, 0.0], [1.456, -0.239, 36.353]], "species": ["Ga", "Ni", "Ga", "Ni", "Ni", "Zr", "Zr", "Ga", "Zr", "Ni", "Ni", "Ni", "O", "Ni", "Ga", "Ni", "Ni", "Ga", "Ni", "Zr", "Zr", "Zr", "Zr", "O", "O", "O", "O", "Ga", "Ga", "Ga", "Ga", "O", "O", "O", "O", "Ga", "Ga", "Ga", "Ga", "O", "O", "O", "O", "O", "O", "O", "O", "Ga", "Ga", "Ga", "Ga", "O", "O", "O", "O", "Ga", "Ga", "Ga", "Ga", "O", "O", "O", "O", "O", "O", "O", "O", "Ga", "Ga", "Ga", "Ga", "O", "O", "O", "O", "Ga", "Ga", "Ga", "Ga", "O", "O", "O", "O", "O", "O", "O", "O", "Ga", "Ga", "Ga", "Ga", "O", "O", "O", "O", "Ga", "Ga", "Ga", "Ga", "O", "O", "O", "O", "O", "O", "O", "O", "Ga", "Ga", "Ga", "Ga", "O", "O", "O", "O", "Ga", "Ga", "Ga", "Ga", "O", "O", "O", "O", "O", "O", "O", "O", "Ga", "Ga", "Ga", "Ga", "O", "O", "O", "O", "Ga", "Ga", "Ga", "Ga", "O", "O", "O", "O", "O", "O", "O", "O", "Ga", "Ga", "Ga", "Ga", "O", "O", "O", "O", "Ga", "Ga", "Ga", "Ga", "O", "O", "O", "O", "O", "O", "O", "O", "Ga", "Ga", "Ga", "O", "O", "Ga", "O", "O", "Zr", "Ga", "Ga", "O", "O", "Ga", "O", "O", "Zr", "Zr", "Zr", "Ga", "Ni", "Ni", "Ni", "Ni", "Ni", "Ni", "Ga", "Ga", "Ni", "Ni", "Ni", "Ni", "Ni", "Ni", "Ga", "Zr", "Ga", "Zr", "Zr", "Ga", "Ni", "Ni", "Ni", "Zr", "Zr", "Zr", "Ga", "Ga", "Ga", "Ni", "Ni", "Ni", "Ni", "Ni", "Ni", "Zr", "Zr", "Zr", "Ga", "Ga", "Ga", "Ni", "Ni", "Ni"], "cartesian_positions_angstrom": [[-2.16, -8.933, -14.951], [-3.839, -2.774, -14.98], [-2.479, -4.777, -14.743], [-3.765, -6.868, -14.889], [-3.658, -10.973, -14.904], [-5.608, -4.93, -14.873], [-5.521, -0.718, -14.864], [-2.464, -0.774, -14.496], [-5.326, -8.897, -14.688], [-1.109, -2.798, -14.29], [-1.02, -10.964, -14.236], [-1.354, -6.778, -14.103], [-4.108, -9.674, -12.775], [-4.078, -4.976, -12.891], [-5.254, -2.787, -12.842], [-2.96, -2.606, -12.748], [-1.018, -8.869, -12.727], [-5.752, -6.821, -12.465], [-0.943, -1.256, -12.31], [-3.105, -7.537, -12.383], [-2.576, -11.048, -12.236], [-1.404, -4.498, -12.062], [-5.581, -11.05, -12.108], [-1.068, -12.0, -10.969], [-2.863, -5.885, -10.958], [-4.109, -12.001, -10.968], [-0.038, -5.819, -10.735], [-3.027, -2.634, -10.422], [-1.307, -8.836, -10.382], [-6.006, -2.632, -10.327], [-4.347, -8.694, -10.239], [-2.814, -10.015, -10.009], [-5.801, -9.975, -9.989], [-1.476, -3.786, -9.956], [-4.506, -3.673, -9.79], [-4.549, -5.548, -9.546], [-1.477, -5.701, -9.391], [-3.089, -11.77, -9.334], [-0.032, -11.743, -9.277], [-2.974, -1.396, -8.914], [-1.454, -7.604, -8.897], [-6.03, -1.385, -8.881], [-4.525, -7.469, -8.811], [-3.007, -5.502, -8.169], [-6.056, -5.496, -8.104], [-1.53, -11.616, -8.1], [-4.562, -11.638, -8.086], [-6.054, -7.404, -7.441], [-3.042, -7.405, -7.438], [-1.528, -1.33, -7.422], [-4.557, -1.34, -7.41], [-3.053, -9.331, -7.222], [0.005, -9.335, -7.216], [-1.51, -3.214, -7.185], [-4.545, -3.205, -7.103], [-3.025, -4.186, -6.808], [-6.069, -4.174, -6.784], [-1.527, -10.237, -6.778], [-4.561, -10.26, -6.765], [-4.549, -7.069, -6.272], [-3.039, -0.938, -6.295], [-1.518, -7.095, -6.3], [-0.008, -0.945, -6.294], [-4.558, -10.782, -5.042], [-3.032, -4.656, -5.053], [-1.521, -10.767, -5.053], [-0.003, -4.655, -5.038], [-4.557, -7.505, -4.484], [-3.038, -1.377, -4.484], [-1.519, -7.505, -4.484], [0.0, -1.377, -4.484], [-4.557, -2.371, -4.196], [-3.038, -8.498, -4.196], [-1.519, -2.371, -4.196], [0.0, -8.498, -4.196], [-4.557, -4.28, -3.866], [-3.038, -10.408, -3.866], [-1.519, -4.28, -3.866], [0.0, -10.408, -3.866], [-4.557, -6.171, -3.178], [-3.038, -0.043, -3.178], [-1.519, -6.171, -3.178], [0.0, -0.043, -3.178], [-4.557, -10.242, -2.462], [-3.038, -4.115, -2.462], [-1.519, -10.242, -2.462], [0.0, -4.115, -2.462], [-4.557, -12.133, -1.775], [-3.038, -6.005, -1.775], [-1.519, -12.133, -1.775], [0.0, -6.005, -1.775], [-4.557, -1.787, -1.445], [-3.038, -7.915, -1.445], [-1.519, -1.787, -1.445], [0.0, -7.915, -1.445], [-4.557, -8.908, -1.156], [-3.038, -2.78, -1.156], [-1.519, -8.908, -1.156], [0.0, -2.78, -1.156], [-4.557, -5.652, -0.616], [-3.038, -11.78, -0.616], [-1.519, -5.652, -0.616], [0.0, -11.78, -0.616], [-4.557, -9.376, 0.616], [-3.038, -3.248, 0.616], [-1.519, -9.376, 0.616], [0.0, -3.248, 0.616], [-4.557, -6.119, 1.156], [-3.038, -12.247, 1.156], [-1.519, -6.119, 1.156], [0.0, -12.247, 1.156], [-4.557, -0.985, 1.445], [-3.038, -7.113, 1.445], [-1.519, -0.985, 1.445], [0.0, -7.113, 1.445], [-4.557, -2.894, 1.775], [-3.038, -9.022, 1.775], [-1.519, -2.894, 1.775], [0.0, -9.022, 1.775], [-4.557, -4.785, 2.462], [-3.038, -10.913, 2.462], [-1.519, -4.785, 2.462], [0.0, -10.913, 2.462], [-4.557, -8.857, 3.178], [-3.038, -2.729, 3.178], [-1.519, -8.857, 3.178], [0.0, -2.729, 3.178], [-4.557, -10.747, 3.866], [-3.038, -4.619, 3.866], [-1.519, -10.747, 3.866], [0.0, -4.619, 3.866], [-4.557, -0.401, 4.196], [-3.038, -6.529, 4.196], [-1.519, -0.401, 4.196], [0.0, -6.529, 4.196], [-4.557, -7.522, 4.484], [-3.038, -1.394, 4.484], [-1.519, -7.522, 4.484], [0.0, -1.394, 4.484], [-4.557, -4.266, 5.05], [-3.037, -10.357, 5.018], [-1.519, -4.266, 5.05], [0.0, -10.335, 5.002], [-4.557, -7.887, 6.279], [-3.036, -1.93, 6.256], [-1.522, -7.883, 6.28], [0.001, -1.855, 6.332], [-6.073, -10.912, 6.711], [-3.036, -10.885, 6.762], [-4.564, -4.698, 6.816], [-1.511, -4.698, 6.817], [-1.515, -11.869, 7.033], [-4.556, -11.873, 7.024], [0.0, -5.668, 7.17], [-3.038, -5.639, 7.247], [-0.001, -7.542, 7.381], [-3.041, -7.546, 7.392], [-1.56, -1.498, 7.484], [-4.511, -1.5, 7.481], [-3.038, -9.452, 7.964], [-0.004, -9.494, 7.959], [-4.604, -3.46, 8.234], [-1.472, -3.463, 8.237], [-3.033, -1.438, 8.802], [-1.494, -7.448, 8.881], [-4.582, -7.447, 8.874], [-0.008, -1.353, 8.999], [-1.487, -9.352, 9.27], [-4.603, -9.342, 9.274], [-3.039, -3.268, 9.423], [-1.63, -11.272, 9.569], [-4.462, -11.259, 9.54], [-6.076, -3.264, 9.621], [-6.065, -5.148, 10.068], [-3.03, -5.139, 10.254], [0.0, -12.047, 10.326], [-1.426, -6.362, 10.427], [-4.623, -6.364, 10.432], [-3.043, -9.268, 10.475], [-6.09, -9.469, 10.571], [-3.057, -11.323, 10.801], [-1.612, -2.809, 10.889], [-4.453, -2.729, 10.856], [-3.014, -1.623, 11.967], [-3.01, -5.118, 12.434], [-2.997, -8.983, 12.456], [-6.103, -9.315, 12.562], [-1.358, -7.104, 12.814], [-4.697, -7.099, 12.788], [-1.261, -3.166, 12.898], [-4.791, -3.164, 12.836], [-1.72, -11.45, 12.913], [-4.451, -11.407, 12.837], [-6.111, -5.158, 12.922], [-6.165, -1.001, 12.995], [-4.199, -1.068, 14.332], [-4.482, -9.225, 14.436], [-1.73, -1.033, 14.879], [-1.695, -9.221, 14.826], [-4.414, -5.144, 14.592], [-1.654, -5.129, 14.908], [-3.011, -3.119, 14.71], [-6.09, -11.257, 15.018], [-3.052, -7.159, 14.799], [-6.06, -7.243, 15.054], [-6.006, -2.999, 15.089], [-3.101, -11.212, 14.936], [-1.825, -7.176, 17.101], [-1.897, -11.24, 17.198], [-1.82, -3.078, 17.011], [-3.575, -9.164, 16.987], [-3.549, -1.076, 16.914], [-3.504, -5.124, 16.972], [-0.507, -5.116, 17.19], [-0.529, -9.235, 17.264], [-0.546, -1.012, 17.232], [-5.198, -3.071, 17.488], [-5.2, -7.176, 17.479], [-5.148, -11.24, 17.434], [-5.04, -9.211, 19.247], [-4.893, -1.029, 19.053], [-4.936, -5.105, 19.017], [-0.495, -11.36, 19.53], [-0.525, -3.022, 19.533], [-0.512, -7.057, 19.53], [-3.538, -7.189, 19.272], [-3.544, -11.199, 19.31], [-3.545, -3.074, 19.244], [-2.274, -5.096, 19.472], [-2.165, -9.218, 19.397], [-2.262, -1.036, 19.357]]}, "structure_relaxed_in_r2scan": {"lattice_angstrom": [[-6.077, 0.0, 0.0], [0.0, -12.256, 0.0], [1.58, -0.235, 36.337]], "species": ["Ga", "Ni", "Ga", "Ni", "Ni", "Zr", "Zr", "Ga", "Zr", "Ni", "Ni", "Ni", "O", "Ni", "Ga", "Ni", "Ni", "Ga", "Ni", "Zr", "Zr", "Zr", "Zr", "O", "O", "O", "O", "Ga", "Ga", "Ga", "Ga", "O", "O", "O", "O", "Ga", "Ga", "Ga", "Ga", "O", "O", "O", "O", "O", "O", "O", "O", "Ga", "Ga", "Ga", "Ga", "O", "O", "O", "O", "Ga", "Ga", "Ga", "Ga", "O", "O", "O", "O", "O", "O", "O", "O", "Ga", "Ga", "Ga", "Ga", "O", "O", "O", "O", "Ga", "Ga", "Ga", "Ga", "O", "O", "O", "O", "O", "O", "O", "O", "Ga", "Ga", "Ga", "Ga", "O", "O", "O", "O", "Ga", "Ga", "Ga", "Ga", "O", "O", "O", "O", "O", "O", "O", "O", "Ga", "Ga", "Ga", "Ga", "O", "O", "O", "O", "Ga", "Ga", "Ga", "Ga", "O", "O", "O", "O", "O", "O", "O", "O", "Ga", "Ga", "Ga", "Ga", "O", "O", "O", "O", "Ga", "Ga", "Ga", "Ga", "O", "O", "O", "O", "O", "O", "O", "O", "Ga", "Ga", "Ga", "Ga", "O", "O", "O", "O", "Ga", "Ga", "Ga", "Ga", "O", "O", "O", "O", "O", "O", "O", "O", "Ga", "Ga", "Ga", "O", "O", "Ga", "O", "O", "Zr", "Ga", "Ga", "O", "O", "Ga", "O", "O", "Zr", "Zr", "Zr", "Ga", "Ni", "Ni", "Ni", "Ni", "Ni", "Ni", "Ga", "Ga", "Ni", "Ni", "Ni", "Ni", "Ni", "Ni", "Ga", "Zr", "Ga", "Zr", "Zr", "Ga", "Ni", "Ni", "Ni", "Zr", "Zr", "Zr", "Ga", "Ga", "Ga", "Ni", "Ni", "Ni", "Ni", "Ni", "Ni", "Zr", "Zr", "Zr", "Ga", "Ga", "Ga", "Ni", "Ni", "Ni"], "cartesian_positions_angstrom": [[-2.176, -8.893, -14.932], [-3.841, -2.74, -15.001], [-2.494, -4.745, -14.876], [-3.849, -6.812, -14.887], [-3.694, -10.972, -14.831], [-5.678, -4.824, -14.935], [-5.607, -0.782, -14.904], [-2.481, -0.738, -14.435], [-5.357, -8.864, -14.603], [-1.22, -2.78, -14.3], [-1.029, -10.916, -14.242], [-1.458, -6.713, -14.098], [-4.178, -9.758, -12.844], [-4.065, -4.927, -13.031], [-5.314, -2.8, -12.886], [-3.039, -2.568, -12.727], [-1.039, -8.845, -12.677], [-5.787, -6.742, -12.55], [-1.011, -1.398, -12.136], [-3.148, -7.506, -12.344], [-2.554, -11.016, -12.215], [-1.492, -4.458, -12.118], [-5.567, -11.193, -12.184], [-1.051, -12.032, -10.953], [-2.908, -5.908, -10.878], [-4.136, -11.994, -10.891], [-0.046, -5.815, -10.739], [-3.047, -2.618, -10.417], [-1.32, -8.832, -10.365], [-6.047, -2.661, -10.308], [-4.329, -8.722, -10.249], [-2.776, -10.051, -9.955], [-5.808, -9.958, -9.986], [-1.522, -3.8, -9.928], [-4.528, -3.662, -9.76], [-4.535, -5.559, -9.616], [-1.476, -5.69, -9.411], [-3.079, -11.775, -9.311], [-0.006, -11.735, -9.31], [-2.98, -1.393, -8.856], [-1.458, -7.592, -8.849], [-6.022, -1.382, -8.834], [-4.53, -7.48, -8.785], [-3.002, -5.496, -8.14], [-6.062, -5.488, -8.093], [-1.494, -11.621, -8.073], [-4.555, -11.626, -8.058], [-6.046, -7.38, -7.454], [-3.036, -7.382, -7.451], [-1.506, -1.313, -7.422], [-4.546, -1.329, -7.416], [-3.043, -9.312, -7.153], [0.01, -9.311, -7.144], [-1.5, -3.192, -7.119], [-4.537, -3.187, -7.044], [-3.018, -4.183, -6.818], [-6.059, -4.176, -6.794], [-1.517, -10.241, -6.784], [-4.556, -10.254, -6.767], [-4.544, -7.05, -6.249], [-3.028, -0.925, -6.27], [-1.513, -7.075, -6.273], [0.008, -0.932, -6.265], [-4.556, -10.765, -5.021], [-3.03, -4.633, -5.034], [-1.519, -10.753, -5.032], [-0.0, -4.635, -5.021], [-4.557, -7.505, -4.484], [-3.038, -1.377, -4.484], [-1.519, -7.505, -4.484], [0.0, -1.377, -4.484], [-4.557, -2.371, -4.196], [-3.038, -8.498, -4.196], [-1.519, -2.371, -4.196], [0.0, -8.498, -4.196], [-4.557, -4.28, -3.866], [-3.038, -10.408, -3.866], [-1.519, -4.28, -3.866], [0.0, -10.408, -3.866], [-4.557, -6.171, -3.178], [-3.038, -0.043, -3.178], [-1.519, -6.171, -3.178], [0.0, -0.043, -3.178], [-4.557, -10.242, -2.462], [-3.038, -4.115, -2.462], [-1.519, -10.242, -2.462], [0.0, -4.115, -2.462], [-4.557, -12.133, -1.775], [-3.038, -6.005, -1.775], [-1.519, -12.133, -1.775], [0.0, -6.005, -1.775], [-4.557, -1.787, -1.445], [-3.038, -7.915, -1.445], [-1.519, -1.787, -1.445], [0.0, -7.915, -1.445], [-4.557, -8.908, -1.156], [-3.038, -2.78, -1.156], [-1.519, -8.908, -1.156], [0.0, -2.78, -1.156], [-4.557, -5.652, -0.616], [-3.038, -11.78, -0.616], [-1.519, -5.652, -0.616], [0.0, -11.78, -0.616], [-4.557, -9.376, 0.616], [-3.038, -3.248, 0.616], [-1.519, -9.376, 0.616], [0.0, -3.248, 0.616], [-4.557, -6.119, 1.156], [-3.038, -12.247, 1.156], [-1.519, -6.119, 1.156], [0.0, -12.247, 1.156], [-4.557, -0.985, 1.445], [-3.038, -7.113, 1.445], [-1.519, -0.985, 1.445], [0.0, -7.113, 1.445], [-4.557, -2.894, 1.775], [-3.038, -9.022, 1.775], [-1.519, -2.894, 1.775], [0.0, -9.022, 1.775], [-4.557, -4.785, 2.462], [-3.038, -10.913, 2.462], [-1.519, -4.785, 2.462], [0.0, -10.913, 2.462], [-4.557, -8.857, 3.178], [-3.038, -2.729, 3.178], [-1.519, -8.857, 3.178], [0.0, -2.729, 3.178], [-4.557, -10.747, 3.866], [-3.038, -4.619, 3.866], [-1.519, -10.747, 3.866], [0.0, -4.619, 3.866], [-4.557, -0.401, 4.196], [-3.038, -6.529, 4.196], [-1.519, -0.401, 4.196], [0.0, -6.529, 4.196], [-4.557, -7.522, 4.484], [-3.038, -1.394, 4.484], [-1.519, -7.522, 4.484], [0.0, -1.394, 4.484], [-4.558, -4.279, 5.025], [-3.038, -10.392, 5.008], [-1.52, -4.279, 5.024], [-0.0, -10.366, 4.988], [-4.56, -7.918, 6.254], [-3.038, -1.926, 6.244], [-1.525, -7.913, 6.256], [-0.0, -1.86, 6.307], [-6.076, -10.938, 6.716], [-3.038, -10.919, 6.774], [-4.57, -4.711, 6.81], [-1.511, -4.711, 6.809], [-1.516, -11.898, 7.019], [-4.56, -11.901, 7.006], [-0.002, -5.701, 7.084], [-3.041, -5.67, 7.17], [-0.004, -7.567, 7.389], [-3.044, -7.572, 7.395], [-1.554, -1.531, 7.512], [-4.523, -1.529, 7.513], [-3.042, -9.475, 7.939], [-0.011, -9.524, 7.941], [-4.608, -3.472, 8.192], [-1.468, -3.472, 8.19], [-3.038, -1.476, 8.806], [-1.492, -7.475, 8.84], [-4.592, -7.475, 8.826], [-0.002, -1.348, 8.988], [-1.502, -9.374, 9.266], [-4.605, -9.365, 9.269], [-3.038, -3.335, 9.408], [-1.685, -11.285, 9.581], [-4.436, -11.273, 9.548], [-6.075, -3.276, 9.67], [-6.071, -5.187, 9.992], [-3.033, -5.193, 10.165], [-0.013, -11.974, 10.323], [-1.438, -6.369, 10.422], [-4.625, -6.379, 10.424], [-3.054, -9.24, 10.45], [-6.099, -9.533, 10.546], [-3.073, -11.263, 10.872], [-1.646, -2.894, 10.816], [-4.426, -2.875, 10.817], [-3.022, -1.63, 11.882], [-3.023, -5.089, 12.416], [-3.038, -8.844, 12.428], [-6.15, -9.309, 12.605], [-1.321, -7.071, 12.782], [-4.774, -7.049, 12.746], [-1.258, -3.079, 12.878], [-4.826, -3.089, 12.841], [-1.821, -11.412, 12.927], [-4.465, -11.344, 12.84], [-6.147, -5.087, 12.969], [-6.162, -0.92, 12.941], [-4.164, -1.024, 14.258], [-4.461, -9.202, 14.408], [-1.762, -1.023, 14.779], [-1.742, -9.195, 14.761], [-4.418, -5.096, 14.55], [-1.674, -5.1, 14.868], [-3.024, -3.1, 14.681], [-6.126, -11.235, 15.046], [-3.074, -7.115, 14.767], [-6.063, -7.222, 15.042], [-6.017, -2.92, 15.074], [-3.154, -11.178, 15.007], [-1.781, -7.146, 17.049], [-1.942, -11.197, 17.302], [-1.815, -3.081, 17.061], [-3.527, -9.123, 17.008], [-3.502, -1.06, 16.867], [-3.473, -5.102, 16.934], [-0.454, -5.086, 17.118], [-0.502, -9.225, 17.281], [-0.546, -0.968, 17.215], [-5.14, -3.036, 17.451], [-5.178, -7.164, 17.476], [-5.067, -11.218, 17.409], [-4.987, -9.188, 19.256], [-4.845, -0.982, 18.998], [-4.935, -5.077, 18.977], [-0.479, -11.319, 19.526], [-0.464, -2.949, 19.496], [-0.524, -7.07, 19.483], [-3.508, -7.138, 19.26], [-3.54, -11.173, 19.4], [-3.493, -3.043, 19.21], [-2.207, -5.054, 19.36], [-2.21, -9.187, 19.503], [-2.238, -0.988, 19.295]]}}], "notes_on_the_results": {"notes": ["in cell 3 one or more of the contact's atoms have at least four O neighbours, as in their oxide, which the mixed layer's thickness can miss; the barrier is that of this reacted interface", "at electron barriers under 0.31 eV the Fermi level is inside r²SCAN's own conduction band, whose electrons may hold the barrier up", "the search could add or remove atoms at the chemical potentials given, as if from a reservoir, and the interface energy includes what that gained; had the two crystals been their only source, with pure elements left over, the same cells would give 0.97 J/m², or less if those elements reacted in turn", "the valence edge is the highest level on the k-mesh, without spin–orbit coupling, so the gap and the hole barrier may be a little over this method's converged values"]}, "run_times": ["structure search with the learned potential PET-MAD, 3 runs (179 to 240 atoms): 691 to 1,301 s each on 16 vCPUs (AMD EPYC).", "r²SCAN relaxation, 3 runs (179 to 240 atoms): 366 to 501 s each on 16 vCPUs (AMD EPYC).", "r²SCAN single point (240 atoms): 1,110 s on 16 vCPUs (AMD EPYC).", "r²SCAN single point, 2 runs (179 to 231 atoms): 282 to 312 s each on 16 vCPUs (AMD EPYC)."]}